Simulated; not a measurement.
{"formula": "AgInS2", "space_group": "Pna2_1", "property": "Seebeck coefficient against doping and temperature", "of": {"carriers": "electrons"}, "method": {"name": "Boltzmann equation at a constant relaxation time, on HSE06's bands with spin–orbit coupling, as our own script fitted them to its levels and r²SCAN's", "program": "The DFT code and BoltzTraP2 26.3.1", "known_error": "In our tests on 16 doped crystals with gaps under 1 eV in r²SCAN, it missed 66 measured coefficients by 20 μV/K in the median, and nine in ten by under 70. Our checks add no k-points between the lines that a note describes, so a value can occasionally be off by several times what they show, above all where many bands cross near an edge, as in a supercell."}, "notes": ["Each mass is that of one parabolic band with as many electrons and the same conductivity or Seebeck coefficient.", "The values without an axis are for grains of all orientations side by side.", "While one sign of carrier conducts, the coefficient depends on how the relaxation time changes with energy, and not on its length. The second set of values has scattering in proportion to the density of states, which in doped crystals missed measurements by more, nearly always falling short, and sometimes had the wrong sign.", "The highest power factor is sought among the dopings of 10¹⁷ to 10²¹ per cm³ that give the coefficient the carriers' own sign, and leave the Fermi level within 0.5 eV of the gap.", "Doping only moves the Fermi level in the static crystal's bands, which is crude at 10²¹ per cm³. Phonon drag and polarons are left out, and whether the crystal can be so doped or so heated isn't calculated.", "The remaining notes are on the crystal's structure and ground state.", "r²SCAN puts Cu's and Ag's filled d levels too high, so such a compound's gap is typically 0.6 to 1.1 eV too narrow, and can close."], "values": {"net_doping_per_cm3": [1e+18, 1e+19, 1e+20, 1e+21], "seebeck_coefficient_microvolt_per_K": {"300 K": [-267, -103, -28, null], "600 K": [-358, -174, -55, null], "900 K": [-414, -224, -81, null]}, "seebeck_coefficient_with_scattering_by_density_of_states_microvolt_per_K": {"300 K": [-219, null, -9, null], "600 K": [-304, -124, -20, null], "900 K": [-355, -167, -33, null]}, "seebeck_coefficient_by_axis_microvolt_per_K": {"a": {"300 K": [-267, -103, -27, null], "600 K": [-358, -174, -55, null], "900 K": [-414, -224, -81, null]}, "b": {"300 K": [null, -103, -28, null], "600 K": [-358, -174, -55, null], "900 K": [-414, -224, -81, null]}, "c": {"300 K": [-267, -103, -28, null], "600 K": [-359, -175, -56, null], "900 K": [-415, -225, -82, null]}}, "conductivity_over_relaxation_time_1e18_per_ohm_m_s": {"300 K": [0.16, 1.5, 11, null], "600 K": [0.15, 1.4, 11, null], "900 K": [0.14, 1.3, 11, null]}, "conductivity_over_relaxation_time_by_axis_1e18_per_ohm_m_s": {"a": {"300 K": [0.15, 1.4, 11, null], "600 K": [0.14, 1.4, 10, null], "900 K": [0.13, 1.3, 10, null]}, "b": {"300 K": [null, 1.4, 11, null], "600 K": [0.14, 1.3, 10, null], "900 K": [0.13, 1.3, 10, null]}, "c": {"300 K": [0.17, 1.6, 12, null], "600 K": [0.16, 1.5, 12, null], "900 K": [0.15, 1.4, 12, null]}}, "undoped_seebeck_coefficient_microvolt_per_K": {"900 K": -703}, "undoped_seebeck_coefficient_with_scattering_by_density_of_states_microvolt_per_K": {"900 K": -890}, "undoped_seebeck_coefficient_by_axis_microvolt_per_K": {"a": {"900 K": -671}, "b": {"900 K": -720}, "c": {"900 K": -718}}, "undoped_conductivity_over_relaxation_time_1e18_per_ohm_m_s": {"900 K": 0.00028}, "undoped_conductivity_over_relaxation_time_by_axis_1e18_per_ohm_m_s": {"a": {"900 K": 0.00028}, "b": {"900 K": 0.00027}, "c": {"900 K": 0.00031}}, "undoped_carriers_of_each_sign_per_cm3": {"900 K": 1800000000000000.0}, "fermi_level_above_the_conduction_band_bottom_eV": {"300 K": [-0.01, 0.09, 0.38, null], "600 K": [-0.08, 0.06, 0.37, null], "900 K": [-0.18, 0.02, 0.36, null]}, "conductivity_mass_in_electron_masses": {"300 K": [0.18, 0.19, 0.25, null], "600 K": [0.19, 0.2, 0.26, null], "900 K": [0.21, 0.21, 0.26, null]}, "seebeck_mass_in_electron_masses": {"300 K": [0.17, 0.17, 0.2, null], "600 K": [0.17, 0.18, 0.2, null], "900 K": [0.18, 0.18, 0.2, null]}, "highest_power_factor_over_relaxation_time_1e10_W_per_m_K2_s": {"300 K": 1.6, "600 K": 4.5, "900 K": 8.0}, "doping_at_that_power_factor_per_cm3": {"300 K": 6e+18, "600 K": 2e+19, "900 K": 3e+19}, "seebeck_coefficient_at_that_power_factor_microvolt_per_K": {"300 K": -133, "600 K": -135, "900 K": -138}, "gap_of_these_bands_eV": 1.61}, "structure": {"cell": {"a": 7.049, "b": 8.297, "c": 6.744}, "sites": [["Ag", "4a", 0.0883, 0.124, 0], ["In", "4a", 0.0771, 0.6258, -0.0046], ["S", "4a", 0.0719, 0.6217, 0.3637], ["S", "4a", 0.0892, 0.1285, 0.3786]], "relaxed_in": "r²SCAN", "starting_structure": "a measured one from the Crystallography Open Database"}, "ground_state": {"method": "r²SCAN", "program": "dft", "energy_above_hull_meV_per_atom": 0, "magnetic_order": "none"}, "notes_on_the_results": {"notes": ["The bands are r²SCAN's, corrected by a fit to HSE06's own levels at 36 k-points. Near the edges the fit misses a point that is left out of it by about 3 meV, on average.", "The bands have a gap of 1.61 eV, against a gap of 0.95 eV in r²SCAN with spin–orbit coupling.", "Within 0.3 eV of their bottom, the conduction bands have minima at Γ (one valley).", "The sums count the calculated bands' states within 1.2 eV of the band edges, with BoltzTraP2's limit on the Fermi function's argument (fd._FD_XMAX) set to 60. For the second set, our script finds the mean squared velocity at each energy in bins of 0.005 meV, on up to eight randomly shifted k-meshes.", "BoltzTraP2 interpolated the bands from 355 k-points that symmetry leaves distinct, and misses further points near the edges by about 1 meV. The crystal's lattice planes lie up to 8.3 Å apart, so each k-point near a band edge was put on a line of 12 across the zone, at right angles to those planes. As a check, the sums were repeated with lines of half as many, and with a Fourier series that is smoother from one line to the next, each time with other random shifts. That changes the given tables of Seebeck coefficients and conductivities by 5% or less, with a coefficient's size taken as at least 86 μV/K and at most 500. Any that it changes by over 5%, or doesn't give, is null, as is an axis's coefficient wherever its conductivity is. So is any mass or power factor that rests on one, or itself changes by over 10%, or whose best doping isn't settled.", "The undoped values hang on the gap, and the coefficient above all on the assumption that electrons and holes have the same relaxation time. At 900 K they hold only for a perfect crystal, since a real one's defects can outnumber so few carriers. At 300 and 600 K so few carriers cross the gap that they aren't given.", "A Seebeck coefficient is also null where the Fermi level would lie over 0.5 eV beyond the gap, which wasn't calculated."]}, "run_times": {"this_property": ["r²SCAN+SOC single point with band energies, 8 runs (16 atoms, 48 k-points): from 37 s (bands at 6 k-points) to 2.5 min (bands at 88 k-points) on 16 vCPUs, summing to 11 min.", "Gaussian-process model of a hybrid's correction to the bands, 3 runs: 1 s each on 4 vCPUs (AMD EPYC), summing to 3 s.", "HSE06+SOC single point with band energies, 3 runs (16 atoms, 12 k-points, light settings): from 3.2 min (bands at 9 k-points) to 3.8 min (bands at 12 k-points) on 32 vCPUs (AMD EPYC), summing to 11 min.", "BoltzTraP2, band interpolation and Boltzmann transport, 3 runs (16 atoms, 18 bands): from 20 s (355 irreducible k-points) to 29 s (248 irreducible k-points) on 4 vCPUs (AMD EPYC), summing to 75 s.", "BoltzTraP2, band interpolation and search for valleys (16 atoms, 18 bands, 98 irreducible k-points): 6 s on 4 vCPUs (AMD EPYC).", "Together these used 8.9 vCPU-hours."]}}